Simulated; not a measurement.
{"formula": "LiLa2MoO6", "space_group": "P2_1/c", "property": "band gap and magnetic moments under pressure", "method": {"name": "r²SCAN+U (U = 2.7 eV on Mo), from cells of slightly less and more volume with the shape and atoms relaxed, at 0 K", "program": "dft", "known_error": "In our tests of r²SCAN on nine mostly stiff crystals without moments, the gap's dE/d ln V was on average 1.0 eV from the measured one and its dE/dP 7 meV per GPa, though a soft crystal's error per GPa can be many times that, and those tests say nothing of a magnet's slopes."}, "notes": ["The remaining notes are on the crystal's structure and ground state.", "The gap in r²SCAN+U may be too narrow, but a U on Mo or W can also open a gap in a crystal that is really a metal.", "r²SCAN+U can choose the wrong magnetic order, or give one to a crystal that really has none.", "A U can give moments to a compound with one d electron that really has none, as it does the metal SrVO₃, and VO₂, whose ions really pair."], "structure": {"cell": {"a": 5.585, "b": 5.666, "c": 9.655, "beta": 124.3}, "sites": [["Li", "2a", 0, 0, 0], ["La", "4e", 0.2359, 0.0512, 0.7445], ["Mo", "2d", 0.5, 0, 0.5], ["O", "4e", 0.1636, 0.1939, 0.4541], ["O", "4e", 0.269, 0.7228, 0.4537], ["O", "4e", 0.3444, 0.0242, 0.2562]], "relaxed_in": "r²SCAN+U (U = 2.7 eV on Mo)", "starting_structure": "a measured one from the Crystallography Open Database"}, "values": {"gap_slope_with_pressure_meV_per_GPa": -20.7, "gap_slope_with_log_volume_eV": 2.03, "least_direct_gap_slope_with_log_volume_eV": 1.24, "log_moment_slope_with_log_volume": 0.52, "hydrostatic_bulk_modulus_GPa": 98.2}, "ground_state": {"method": "r²SCAN+U", "program": "dft", "energy_above_hull_meV_per_atom": 0, "band_gap_eV": 1.3, "magnetic_order": "ferromagnetic"}, "notes_on_the_results": {"notes": ["With 2% less and more volume (steps of 0.02 in ln V), and the shape and atoms relaxed, in the same magnetic order, the pressure changes by +2.04 and −1.89 GPa, which is a bulk modulus of 98.2 GPa. Each 1% of volume changes a by 0.19%, b by 0.59% and c by 0.19%, and the angles too.", "The r²SCAN+U gap changes by −43 meV when squeezed and by +38 meV when stretched, so dE/d ln V is 2.03 eV and dE/dP is −20.7 meV per GPa.", "The least direct gap changes by −25 meV when squeezed and by +25 meV when stretched, so its dE/d ln V is 1.24 eV and its dE/dP is −12.6 meV per GPa.", "The integral of the spin density's size, which is 0.12 μB per atom, changes by −1.15% when squeezed and by +0.95% when stretched, so d ln m/d ln V is 0.52. The net moment doesn't change."]}, "run_times": {"this_property": ["r²SCAN+U relaxation in a fixed cell, 7 runs (20 atoms, 150 k-points, spin-polarised): from 24 s (1 step) to 74 s (6 steps) on 16 vCPUs (AMD EPYC), summing to 7.0 min.", "r²SCAN+U single point with band energies, 3 runs (20 atoms, 150 k-points, spin-polarised): from 35 s (bands at 61 k-points) to 37 s (bands at 62 k-points) on 16 vCPUs (AMD EPYC), summing to 1.8 min.", "Together these used 2.3 vCPU-hours."]}}